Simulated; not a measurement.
{"formula": "C22H12N6NiS4", "space_group": "P-1", "property": "orbital make-up of the electronic states", "method": {"name": "r²SCAN+rVV10, with Löwdin's projections of the states", "program": "our DFT code", "known_error": "In our tests on 61 crystals, our DFT code and VASP agreed within 0.05 eV on a centre and 1 point on a share nine times in ten, but another choice of orbitals often changes a share by 10 to 60% of itself, and typically moves a centre by 0.1 eV, or by 0.3 for an early metal's d and 0.7 for a metal's p."}, "notes": ["Our DFT code projects the states on free atoms' orbitals, made orthogonal by Löwdin's method, and our own script averages over energy, so counts and shares are approximate.", "A shell's centre is the mean energy of the middle 80% of its filled states, over all its element's atoms, and its marks are the means around their 10% and 90% points. Its count includes its share of the bonds, so a formally empty shell has one too.", "Energies are from the valence-band top, and states are counted down to −12 eV. A shell may have gaps between its marks, so its centre is a mean and needn't be a level. Weight in a distant band can pull a mark far out, and the centre too.", "The shares of the highest filled and the lowest empty state are means over any states that are degenerate with them. Those within 0.3 eV can differ, since a flatter band nearby can outweigh that state.", "The rest of the states lies in shells that aren't named, such as most elements' outer s, or in no orbital, as between the atoms. Most metals' empty p shells aren't projected on, so their neighbours' counts and shares take in part of that weight.", "The remaining notes are on the crystal's structure and ground state.", "r²SCAN+rVV10 can choose the wrong magnetic order, or give one to a crystal that really has none."], "caution": "Some of these results are doubtful; see the notes after them.", "structure": {"cell": {"a": 7.261, "b": 8.066, "c": 10.028, "alpha": 71.97, "beta": 81.95, "gamma": 71.64}, "sites": [["Ni", "1a", 0, 0, 0], ["C", "2i", 0.0076, 0.7162, 0.4366], ["C", "2i", 0.1789, 0.2282, 0.6147], ["C", "2i", 0.1947, 0.2945, 0.7249], ["C", "2i", 0.3007, 0.4025, 0.1492], ["C", "2i", 0.3032, 0.7612, 0.8383], ["C", "2i", 0.3146, 0.0368, 0.4542], ["C", "2i", 0.3403, 0.1136, 0.5574], ["C", "2i", 0.4001, 0.4181, 0.2501], ["C", "2i", 0.4003, 0.6635, 0.7437], ["C", "2i", 0.4097, 0.7762, 0.9389], ["C", "2i", 0.4696, 0.9269, 0.3983], ["N", "2i", 0.1623, 0.6659, 0.4794], ["N", "2i", 0.2039, 0.3484, 0.8179], ["N", "2i", 0.3965, 0.3078, 0.0587], ["H", "2i", 0.1462, 0.4637, 0.1359], ["H", "2i", 0.1698, 0.0642, 0.4202], ["H", "2i", 0.32, 0.3059, -0.0202], ["H", "2i", 0.3232, 0.4945, 0.3226], ["H", "2i", 0.3202, 0.6518, 0.6653], ["H", "2i", 0.4463, 0.867, 0.3213], ["S", "2i", 0.0554, 0.864, 0.8396], ["S", "2i", 0.2976, 0.8927, 0.0584]], "relaxed_in": "r²SCAN+rVV10", "starting_structure": "a measured one from the Crystallography Open Database"}, "values": {"filled_shells": {"Ni 3d": {"electrons_per_atom": 8.6, "centre_eV": -2.19, "lower_mark_eV": -4.5, "upper_mark_eV": -0.9}, "C 2p": {"electrons_per_atom": 2.5, "centre_eV": -5.94, "lower_mark_eV": -10.1, "upper_mark_eV": -2.4}, "N 2p": {"electrons_per_atom": 3.4, "centre_eV": -5.15, "lower_mark_eV": -9.1, "upper_mark_eV": -3.0}, "H 1s": {"electrons_per_atom": 0.6, "centre_eV": -7.05, "lower_mark_eV": -10.1, "upper_mark_eV": -4.4}, "S 3p": {"electrons_per_atom": 4.2, "centre_eV": -3.44, "lower_mark_eV": -6.9, "upper_mark_eV": -1.2}}, "shares_within_0.3_eV_of_the_valence_band_top_percent": {"C 2p": 58, "N 2p": 23, "Ni 3d": 10, "S 3p": 7, "the rest": 1}, "shares_within_0.3_eV_of_the_conduction_band_bottom_percent": {"C 2p": 36, "S 3p": 30, "Ni 3d": 22, "N 2p": 11, "the rest": 1}, "shares_of_the_highest_filled_state_percent": {"C 2p": 70, "N 2p": 27, "S 3p": 2, "the rest": 2}, "shares_of_the_lowest_empty_state_percent": {"S 3p": 40, "Ni 3d": 36, "C 2p": 20, "N 2p": 3, "the rest": 1}}, "ground_state": {"method": "r²SCAN+rVV10", "program": "our DFT code", "energy_above_hull_meV_per_atom": 278, "magnetic_order": "antiferromagnetic"}, "notes_on_the_results": {"notes": ["What a shell has below the lowest energy that is counted, as in the 2s bands of N, O and F, is left out, so its count can be short. That limit may run through a band here, so the marks and centres of C 2p and H 1s may depend on it.", "The remaining notes are on the crystal's structure and ground state.", "Calculated moments can open a gap as narrow as this crystal's in one that is really a metal, as r²SCAN's do in TaSe₂, though a real gap may also be wider."]}, "run_times": {"this_property": ["Our DFT code, r²SCAN+rVV10 single point with density of states (90 atoms, 36 k-points, 192-point k-mesh for the density of states, spin-polarised): 14 min on 16 vCPUs (AMD EPYC)."]}}